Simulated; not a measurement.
{"formula": "V3S5", "space_group": "P1", "property": "a calculation that gave no result", "of": {"calculation": "a slab", "settings": {"faces": 3, "most_electrons": 3000, "hybrid_electrons": 1200, "states": true, "thickness": 12, "hybrid": true}, "face": "(1 3 -1)", "cut": "2 of 2"}, "method": {"name": "a slab, for the crystal as relaxed in r²SCAN", "program": "dft"}, "notes": ["Those differ slightly, which adds to the error of any difference between the runs, and can by itself fail a check.", "The remaining notes are on the crystal's structure and ground state.", "r²SCAN can choose the wrong magnetic order, or give one to a crystal that really has none."], "caution": "The crystal's structure or ground state is in some doubt; see the notes after the results.", "structure": {"cell": {"a": 5.58, "b": 7.111, "c": 7.831, "alpha": 110.8, "beta": 97.17, "gamma": 104.93}, "sites": [["V", "1a", 0, 0, 0], ["V", "1a", 0.0706, 0.2906, 0.8007], ["V", "1a", 0.199, 0.3956, 0.3934], ["V", "1a", 0.4132, 0.8019, 0.7985], ["V", "1a", 0.6073, 0.1938, 0.1935], ["V", "1a", 0.7992, 0.5981, 0.5958], ["S", "1a", 0.0444, 0.652, 0.8917], ["S", "1a", 0.1025, 0.9419, 0.7042], ["S", "1a", 0.241, 0.0559, 0.2922], ["S", "1a", 0.3029, 0.3407, 0.1008], ["S", "1a", 0.4331, 0.4503, 0.6921], ["S", "1a", 0.4956, 0.7369, 0.498], ["S", "1a", 0.6396, 0.852, 0.0928], ["S", "1a", 0.7032, 0.1454, 0.8996], ["S", "1a", 0.8427, 0.2525, 0.4946], ["S", "1a", 0.9007, 0.5402, 0.3026]], "relaxed_in": "r²SCAN", "starting_structure": "a guess, made by putting other elements into another crystal's structure, and relaxing or resizing it with learned potentials"}, "ground_state": {"method": "r²SCAN", "program": "dft", "energy_above_hull_meV_per_atom": 56, "magnetic_order": "antiferromagnetic"}, "notes_on_the_results": {"notes": ["The slab of (1 3 -1) gave no values. A run needed more time or memory than it was given.", "The remaining notes are on the crystal's structure and ground state.", "Another structure of this formula, one from the Materials Project in space group P-1, lies 30 meV per atom below the crystal.", "Calculated moments can open a gap as narrow as this crystal's in one that is really a metal, as r²SCAN's do in TaSe₂, though a real gap may also be wider."]}, "run_times": {"this_calculation": ["The learned potential PET-OMat, first guess at the structure, which DFT may not use (32 atoms): 17 s on 4 vCPUs (AMD EPYC).", "The learned potential PET-OMat, screening and relaxations of candidate slabs, 5 runs: from 9 s (at most 96 atoms) to 5.4 min (at most 96 atoms, 12 faces) on 16 vCPUs, summing to 14 min.", "r²SCAN single point, with its SCF unconverged (96 atoms, 12 k-points, spin-polarised, cell with vacuum): 52 min on 16 vCPUs (AMD EPYC).", "r²SCAN single point, with its SCF unconverged, 7 runs (spin-polarised, cell with vacuum): from 1.9 h (288 atoms, 4 k-points) to 4.6 h (160 atoms, 28 k-points) on 32 vCPUs, summing to 21 h.", "r²SCAN single point, 3 runs (spin-polarised, cell with vacuum): from 64 min (160 atoms, 8 k-points) to 3.6 h (288 atoms, 4 k-points) on 32 vCPUs (AMD EPYC), summing to 5.9 h.", "r²SCAN single point, 2 runs (64 atoms, spin-polarised, cell with vacuum): 5.7 min (6 k-points) and 59 min (35 k-points) on 16 vCPUs (AMD EPYC).", "r²SCAN single point, 5 runs (spin-polarised): from 55 s (32 atoms, 64 k-points) to 7.4 min (32 atoms, 385 k-points) on 16 vCPUs (AMD EPYC), summing to 15 min.", "r²SCAN single point, 3 runs (spin-polarised, cell with vacuum): from 6.7 min (160 atoms, 8 k-points) to 11 min (96 atoms, 35 k-points) on 32 vCPUs (AMD EPYC), summing to 28 min.", "r²SCAN single point, out of memory, 6 runs (spin-polarised, cell with vacuum): from 4 s (96 atoms, 35 k-points) to 27 s (288 atoms, 12 k-points) on 32 vCPUs, summing to 52 s.", "r²SCAN single point, out of memory, 2 runs (160 atoms, 28 k-points, spin-polarised, cell with vacuum): 22 to 28 s each on 16 vCPUs (AMD EPYC).", "r²SCAN relaxation in a fixed cell (64 atoms, 6 k-points, spin-polarised, cell with vacuum, 5 steps): 22 min on 16 vCPUs (AMD EPYC).", "r²SCAN relaxation in a fixed cell (64 atoms, 20 k-points, spin-polarised, cell with vacuum, 6 steps): 87 min on 32 vCPUs (AMD EPYC).", "r²SCAN relaxation in a fixed cell, with its SCF unconverged (64 atoms, 20 k-points, spin-polarised, cell with vacuum, 3 steps): 1.8 h on 16 vCPUs (AMD EPYC).", "r²SCAN relaxation in a fixed cell (96 atoms, 20 k-points, spin-polarised, cell with vacuum, 5 steps): 11 min on 32 vCPUs (AMD EPYC).", "HSE06 single point with band energies, 2 runs (32 atoms, 18 k-points, spin-polarised): 3.0 min (bands at 7 k-points) and 4.5 min (bands at 6 k-points) on 32 vCPUs (AMD EPYC).", "PBEsol+U single point, 6 runs (32 atoms, 6 k-points, spin-polarised): 26 s to 1.7 min each on 4 vCPUs (AMD EPYC), summing to 5.6 min.", "PBEsol+U search for the lowest filling of the orbitals (32 atoms, 6 k-points, spin-polarised, light settings): 4.0 min on 4 vCPUs (AMD EPYC).", "PBEsol+U single point (32 atoms, 6 k-points, spin-polarised): 1.7 min on 4 vCPUs (AMD EPYC).", "HSE06 single point with band energies, with its SCF unconverged (32 atoms, 18 k-points, bands at 6 k-points, spin-polarised): 3.0 min on 32 vCPUs (AMD EPYC).", "HSE06 single point with band energies (32 atoms, 18 k-points, bands at 6 k-points, spin-polarised): 22 min on 32 vCPUs (AMD EPYC).", "r²SCAN single point with band energies, 2 runs (32 atoms, bands at 1 k-point, spin-polarised): 20 s (18 k-points) and 41 s (40 k-points) on 16 vCPUs (AMD EPYC).", "HSE06 single point, with its SCF unconverged (64 atoms, 6 k-points, spin-polarised, cell with vacuum): 8.3 min on 32 vCPUs (AMD EPYC).", "HSE06 single point, unfinished (64 atoms, 6 k-points, spin-polarised, cell with vacuum): 5.0 h on 32 vCPUs (AMD EPYC).", "Together these used 1173 vCPU-hours."]}}